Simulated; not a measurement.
{"property": "capture of carriers at a defect's level", "host": "monoclinic HfO₂", "formula": "HfO2", "space_group": "P2_1/c", "defect": "Mg on a site of Hf next to an interstitial Cu", "symbol": "Mg_Hf–Cu_i", "level": "(-1/-2)", "series": ["Capture at the levels of Mg_Hf–Cu_i in monoclinic HfO₂", "Capture at the (-1/-2) level of Mg_Hf in monoclinic HfO₂, alone and with a neighbouring defect", "Capture at the (-1/-2) level of Cu_i in monoclinic HfO₂, alone and with a neighbouring defect"], "method": "Every value is calculated by DFT, and not measured, in our plane-wave PAW DFT code. Each is under its method's name: the screened hybrid HSE06; DD-r²SCAN, which is r²SCAN with a share of 1/ε∞ = 0.22 of unscreened exact exchange; the middle-range hybrid HISS; or plain r²SCAN, whose gap is too narrow. The cell has 144 sites, on r²SCAN's lattice, with one mean-value k-point and smooth cutoffs centred on 510 eV (HSE06 and HISS) and 540 eV (DD-r²SCAN and r²SCAN). Each charge's start came from a search of many sites, shapes and spins in r²SCAN and HSE06, on an earlier build. HSE06 relaxed those starts. To find two states that a downhill path joins, one charge's structure is then given the other charge and relaxed. Each method relaxed both states at those spins, and followed each along the line through the minima, with closed shells kept unpolarised. Lower electronic states were searched for at both minima's structures, and not at the other points. The points take a looser SCF tolerance than the default, which moved a test's energy by under 0.2 meV. Where the carrier leaves its orbital on the defect, the difference of the two curves is extended as a straight line. Levels have Kumagai and Oba's correction (Phys. Rev. B 89, 195205), and count from that method's own band edges. The ions beyond the cell are added, as a second vibration that a point charge displaces, to the relaxation energies, Huang–Rhys factors, light, barriers and cross-sections. Cross-sections follow Alkauskas, Yan and Van de Walle (Phys. Rev. B 90, 075202), on each method's anharmonic curves. All take HSE06's electron–phonon coupling with the bands within 26 meV of the edge, uncorrected for the cell's charge, and a point charge's Sommerfeld factor at HSE06's harmonic mean mass. That analysis is by our own code. There is no spin–orbit coupling, dispersion term, vibrational entropy or narrowing of the gap by vibrations.", "lab_check": {"result": "This kind missed most of the marks that were set before it was compared with measurements. Only its levels passed. The figures are HSE06's, mostly for Si, Ge and GaN, and no gate oxide or silicon nitride was checked.", "levels": "Passed in HSE06 and DD-r²SCAN, and missed in the other two. 55 of 57 were found, and missed by 0.13 eV on average (10% of the gap), and by up to 0.67. DD-r²SCAN's missed by 0.13, HISS's by 0.18 and r²SCAN's by 0.28. Differences within a host missed by 0.14 eV, which is 90% of their mean size, though those over 0.2 eV had the right sign in 93% of pairs. The only three in oxides (Ga₂O₃ and ZnO) were all about 0.4 eV too shallow (34 to 71% of their depth). HSE06's gaps of GaN and AlN are 8% too narrow, and the other hybrids' 5 to 16% too wide. Oxides' gaps may be further off.", "relaxation_energies": "Missed. 20 were too large by 0.17 eV on average (53% of the measured mean), as an offset and not a factor, and the other hybrids' were larger still. In GaN about 0.07 eV of that comes from how the measured ones are defined. Changes within a host were good to 28%, and those over 0.1 eV had the right sign in 96% of pairs. Ten phonon energies were 37% too low, largely as they leave out the ions beyond the cell.", "light": "Missed. All 16 energies were too low, by 0.45 eV on average (17%; DD-r²SCAN's missed by 12% and HISS's by 11%) and by up to 1.3 in ZnO, though changes over 0.2 eV within a host all had the right sign. Ten widths in GaN were within 11% on average, but their order was unreliable.", "cross_sections": "Missed badly. 30 of 44 got a value. The 16 that release under three times their relaxation energy were off by a median factor of 10, and by up to 10⁵. The other 14 were off by a median factor of about 6,000, and by up to 10¹⁰ or more, nearly all too low, as were all 7 at attractive centres.", "barriers": "Missed. The cross-sections' own had a value for only 11, which missed by 0.02 eV on average, or as much as their size. Of the 16 classical barriers on the curves, 8 were under 0.1 eV, and the rest were 0.12 to 2.3 eV. So a high barrier or a small cross-section here doesn't show that the real capture is slow."}, "known_error": "A random sample, of 69 levels of 25 defects, was repeated in HSE06 in a cell about twice as large, at one k-point. In gaps over 2 eV the levels moved by 0.3% of the gap on average, the relaxation energies by 1.5% of their mean and the barriers by 5% of theirs. In narrower gaps those were 1.3%, 7% and 27%, the last mostly in a few cases. Cross-sections typically moved under twofold, but at worst by over 10⁵ (in Ge). By the later, fuller set of those repeats, about one in nine distances between the minima, and one in seven Huang–Rhys factors, moved by 10% or more. Searching 26 crossings in all coordinates changed their barriers by about 20% of their mean, and lowered 5 by over 0.1 eV. In a small cell, VASP's HSE06 repeated 172 sums of the two relaxation energies to 0.3% of their mean in the wider gaps, and to 0.5% in the narrower. In one more it ended in another electronic state, and was 55% higher. A barrier that rests on an extended curve is rough. Searching 61 defects again, with three times the random moves, found a lower state at 7 of their 183 stable charges (4%).", "definitions": "Q is the mass-weighted distance along the straight line from the higher charge's minimum (x = 0) to the lower's (x = 1). A charge's relaxation energy is its energy at the other's structure above its own minimum. Its phonon energy is from the cell's curvature along Q about that minimum, and its Huang–Rhys factor counts the phonons in its relaxation. A barrier on the curves is the least classical energy at which the two states meet, with the carrier at its band's edge. Tunnelling or a crossing off the line can make a real activation energy far lower, and a repulsive centre's field adds to it. Marcus's is (released − λ)²/4λ, for the mean relaxation energy λ, where the two are within twofold. A capture is inverted if it releases more than the final charge's relaxation energy. Light's energies are vertical ones, between the level and that band's edge. They're given where they lie in the gap and both charges keep the carrier on the defect, and don't show that it glows. A width is at half height, for a Gaussian. It takes one vibration along the line for all those in the cell, and so is narrower than they would give wherever soft and stiff ones both take part. A cross-section is for direct capture by many phonons alone, into one final structure, and is the coefficient over √(3kT/m), with the density-of-states mass. It leaves out capture through excited or hydrogen-like states, other vibrations, Auger capture and light, so a real one can be far larger. The carrier is taken to be in its band, though many oxides trap holes by themselves. A host's atom between the sites, with an empty site beside it, has sometimes just swung aside by about 1 Å, with its bonds whole. A small v is a vacancy.", "notes_with_values_in_HSE06_unless_they_name_another_method": ["In this host HSE06 traps a hole with no defect, about 0.11 eV from its band's edge. So a defect binds one only by as much as its level is deeper than that.", "Some of these results are doubtful; see the notes after them."], "band_gap_eV": {"HSE06": 5.72, "DD-r²SCAN": 6.58, "HISS": 6.58, "r²SCAN": 4.59}, "level_above_valence_band_eV": {"HSE06": 5.61, "DD-r²SCAN": 6.14, "HISS": 6.4, "r²SCAN": 4.7}, "distance_between_the_minima_u½Å": {"HSE06": 11.5, "DD-r²SCAN": 11.37, "HISS": 11.14, "r²SCAN": 11.93}, "longest_move_of_an_atom_Å": {"HSE06": 1.36, "DD-r²SCAN": 1.35, "HISS": 1.32, "r²SCAN": 1.42}, "part_of_each_relaxation_energy_from_ions_beyond_the_cell_eV": 0.28, "states": [{"charge": -1, "net_spin_μB": 0, "structure_in_HSE06": "One Mg lies 0.38 Å from a 7-fold site of Hf, with 6 O at 1.98 to 2.41 Å and 1 Cu at 2.39 Å. One Cu lies between the sites, with 5 O at 2.05 to 2.16 Å, 1 Mg at 2.39 Å and 1 Hf at 2.71 Å. Those two atoms are 2.39 Å apart.", "relaxation_energy_eV": {"HSE06": 1.56, "DD-r²SCAN": 1.66, "HISS": 1.71, "r²SCAN": 1.45}, "phonon_energy_meV": {"HSE06": 16, "DD-r²SCAN": 16, "HISS": 16, "r²SCAN": 16}, "Huang_Rhys_factor": {"HSE06": 85.0, "DD-r²SCAN": 90.0, "HISS": 91.0, "r²SCAN": 79.0}}, {"charge": -2, "net_spin_μB": 1, "structure_in_HSE06": "One Mg lies on a 7-fold site of Hf, with 7 O at 2.08 to 2.52 Å and 1 Cu at 2.52 Å. One Cu lies between the sites, with 3 O at 1.92 to 2.40 Å, 1 Mg at 2.52 Å and 3 Hf at 2.60 to 2.79 Å. Those two atoms are 2.52 Å apart.", "relaxation_is_a_rough_one_from_an_extended_curve_in": "HSE06, DD-r²SCAN, HISS and r²SCAN", "relaxation_energy_eV": {"HSE06": 1.26, "DD-r²SCAN": 1.19, "HISS": 1.21, "r²SCAN": 1.26}, "phonon_energy_meV": {"HSE06": 15, "DD-r²SCAN": 15, "HISS": 15, "r²SCAN": 15}, "Huang_Rhys_factor": {"HSE06": 68.0, "DD-r²SCAN": 64.0, "HISS": 66.0, "r²SCAN": 67.0}}], "electron_capture": {"reaction": "Mg_Hf–Cu_i(-1) + e⁻ → Mg_Hf–Cu_i(-2)", "centre": "repulsive", "energy_released_eV": {"HSE06": 0.11, "DD-r²SCAN": 0.44, "HISS": 0.18, "r²SCAN": -0.12}, "barrier_rests_on_an_extended_curve_in": "HSE06, DD-r²SCAN and r²SCAN", "Marcus's_barrier_eV": {"HSE06": 0.3, "DD-r²SCAN": 0.17, "HISS": 0.28, "r²SCAN": 0.4}, "absorbed_light_that_frees_the_carrier_eV": {"HSE06": 1.67, "DD-r²SCAN": 2.1, "HISS": 1.89, "r²SCAN": 1.33}, "direct_multiphonon_cross_section_at_300_K_cm²": {"HSE06": 2.4e-24, "DD-r²SCAN": 1.5e-20, "HISS": 6.5e-24, "r²SCAN": "under 1e-24"}, "its_range_among_the_hybrids_in_decades": 3.8, "in_HSE06": {"coupling_eV_per_u½Å": 0.0062, "coupling_taken_at": "Mg_Hf–Cu_i(-2)", "Sommerfeld_factor_at_300_K": 0.009, "coefficient_at_300_K_cm³_per_s": 2.2e-17, "cross_section_cm²": {"150 K": "under 1e-24", "450 K": 1.1e-21}}}, "hole_capture": {"reaction": "Mg_Hf–Cu_i(-2) + h⁺ → Mg_Hf–Cu_i(-1)", "centre": "attractive", "energy_released_eV": {"HSE06": 5.61, "DD-r²SCAN": 6.14, "HISS": 6.4, "r²SCAN": 4.7}, "barrier_on_the_curves_eV": {"HSE06": "over 2.5", "DD-r²SCAN": "over 2.5", "HISS": "over 2.5", "r²SCAN": "over 2.5"}, "Marcus's_barrier_eV": {"HSE06": "over 2.5", "DD-r²SCAN": "over 2.5", "HISS": "over 2.5", "r²SCAN": 2.07}, "emitted_light_eV": {"HSE06": 4.05, "DD-r²SCAN": 4.48, "HISS": 4.69, "r²SCAN": 3.25}, "its_width_at_0_K_eV": {"HSE06": 0.39, "DD-r²SCAN": 0.39, "HISS": 0.4, "r²SCAN": 0.38}, "doubts_on_the_cross_section": "In HSE06 the capture releases over three times its relaxation energy, where one vibration gives far too little, and other routes usually take over. An attractive centre often captures much faster through its hydrogen-like states.", "direct_multiphonon_cross_section_at_300_K_cm²": {"HSE06": "under 1e-24", "DD-r²SCAN": "under 1e-24", "HISS": "under 1e-24", "r²SCAN": "under 1e-24"}, "in_HSE06": {"coupling_eV_per_u½Å": 0.0085, "coupling_taken_at": "Mg_Hf–Cu_i(-2)", "Sommerfeld_factor_at_300_K": 30.0}}, "agreement_between_methods": {"the_level_lies": {"in the gap's upper half": "HSE06, DD-r²SCAN and HISS", "outside the gap": "r²SCAN"}, "the_lower_barrier_on_the_curves_is": {"the electron's": "HSE06, DD-r²SCAN, HISS and r²SCAN"}, "the_electron's_capture_is": {"not inverted": "HSE06, DD-r²SCAN, HISS and r²SCAN"}, "the_hole's_capture_is": {"inverted": "HSE06, DD-r²SCAN, HISS and r²SCAN"}, "range_of_λ_among_the_hybrids_as_percent_of_its_mean": 4}, "atoms_in_HSE06": {"orbital_that_takes_the_carrier": "By Löwdin's projections at x = 0.5 and one k-point, which can make like atoms differ, it has 29% on Hf1 (mostly d), 14% on Hf2 (mostly d), 10% on Cu1 (mostly s) and 8% on Hf4 (mostly d), and 6% on the half of the atoms that is furthest from the defect.", "bonds_and_near_distances_that_change_most_Å_from_-1_to_-2": ["O4–Cu1 2.071 → 3.234", "Hf3–Cu1 3.641 → 2.792", "O10–Cu1 3.220 → 2.396", "O6–Cu1 2.094 → 2.653", "O2–Cu1 2.052 → 2.604", "Hf2–Cu1 3.053 → 2.676"], "columns": "atom | place at x = 0, in Å from the defect's middle | move to x = 1, in Å | moments at x = 0 and 1, in μB | Bader charges likewise", "nearest_atoms": ["Mg1 | 0.60 0.21 -1.02 | 0.10 -0.10 0.17 | 0.00 0.00 | 1.75 1.76", "Cu1 | -0.60 -0.21 1.02 | -0.99 0.42 -0.83 | 0.00 0.20 | 0.64 0.28", "O1 | -0.23 0.90 -2.68 | 0.03 -0.03 0.09 | 0.00 0.00 | -1.41 -1.39", "O2 | -1.68 -1.78 1.77 | 0.01 -0.05 0.03 | 0.00 0.04 | -1.36 -1.36", "O3 | 2.15 1.37 -1.68 | 0.03 -0.02 0.03 | 0.00 0.00 | -1.46 -1.45", "O4 | 1.19 -1.23 0.82 | 0.03 -0.03 -0.03 | 0.00 0.00 | -1.41 -1.44", "O5 | 1.67 -1.35 -1.88 | 0.05 -0.03 -0.01 | 0.00 0.00 | -1.44 -1.43", "O6 | -1.12 0.90 2.72 | 0.04 -0.02 -0.02 | 0.00 0.01 | -1.36 -1.37", "O7 | -1.20 -0.89 -0.94 | 0.19 -0.22 -0.16 | 0.00 0.07 | -1.39 -1.35", "O8 | -0.60 1.71 0.09 | 0.02 0.13 -0.05 | 0.00 0.01 | -1.37 -1.36", "O9 | 1.80 1.38 1.10 | -0.04 -0.04 -0.02 | 0.00 0.00 | -1.39 -1.41", "Hf1 | -2.88 -0.20 2.46 | 0.06 -0.02 -0.04 | 0.00 0.20 | 2.73 2.61", "Hf2 | -2.36 -2.37 -0.22 | 0.00 0.03 0.07 | 0.00 0.12 | 2.75 2.65", "O10 | -3.46 1.26 1.02 | -0.06 0.07 0.03 | 0.00 0.06 | -1.41 -1.41", "Hf3 | -2.29 2.78 -0.18 | -0.05 0.09 0.00 | 0.00 0.01 | 2.76 2.73", "Hf4 | -4.58 0.23 -0.63 | 0.04 -0.01 0.04 | 0.00 0.07 | 2.77 2.73"]}, "curves_in_HSE06": {"columns": "x | Q in u½Å | the cell's energy in eV above its own minimum, of Mg_Hf–Cu_i(-1) | of Mg_Hf–Cu_i(-2). Brackets mark a point that the curve leaves out, as one charge's electrons are changing their state there or before it, and a dash one that wasn't obtained.", "points": ["-0.58 | -6.70 | 2.641 | (3.020)", "-0.47 | -5.36 | 1.453 | (1.839)", "-0.34 | -3.94 | 0.661 | (1.052)", "-0.21 | -2.43 | 0.211 | (0.606)", "0.00 | 0.00 | 0.000 | (0.399)", "0.10 | 1.15 | 0.033 | (0.432)", "0.20 | 2.30 | 0.120 | (0.509)", "0.30 | 3.45 | 0.243 | (0.554)", "0.40 | 4.60 | 0.388 | 0.520", "0.50 | 5.75 | 0.542 | 0.443", "0.60 | 6.90 | 0.693 | 0.340", "0.70 | 8.05 | 0.838 | 0.225", "0.80 | 9.20 | 0.976 | 0.115", "0.90 | 10.35 | 1.117 | 0.032", "1.00 | 11.50 | 1.277 | 0.000", "1.21 | 13.96 | 1.807 | 0.195", "1.37 | 15.71 | 2.479 | 0.644", "1.51 | 17.40 | 3.563 | 1.485", "1.63 | 18.79 | 5.026 | 2.729"]}, "host_crystal": {"primitive_cell_Å": ["5.1136 0.0000 -0.0068", "0.0000 5.1816 0.0000", "-0.8647 0.0000 5.2237"], "supercell_matrix": [[-1, 2, -1], [1, 2, 1], [2, -1, -1]], "nearest_image_Å": 12.4, "means_over_directions_in_r²SCAN": {"optical_permittivity": 4.55, "static_permittivity": 17.6, "mean_longitudinal_optical_phonon_meV": 83}, "masses_of_one_band_and_valley_in_HSE06": {"electron": {"density_of_states": 1.6, "harmonic_mean": 1.3}, "hole": {"density_of_states": 3.1, "harmonic_mean": 2.7}}}, "notes_on_the_results": {"notes_with_values_in_HSE06_unless_they_name_another_method": ["Mg_Hf–Cu_i(-2) is never the lowest charge (a negative U), by at least 0.26 eV: -1 and -3 are equal at 5.35 eV from the valence band's edge.", "In HSE06, DD-r²SCAN, HISS and r²SCAN an atom moves by over 0.6 Å, so one straight vibration describes the change only roughly.", "In r²SCAN the level lies outside the gap, so one of the two charges would give up its carrier to a band."]}, "run_times": ["HSE06 relaxation and search for lower electronic states in our DFT code, 3 runs (145 atoms): 31 to 37 s each on one H100.", "HSE06 in our DFT code: both charges' relaxations, the points of both curves, and the searches for lower electronic states (145 atoms): 333 s on one H100.", "HSE06 relaxation of the perfect supercell, and band edges in the primitive cell, in our DFT code (144 atoms): 19 s on one H200.", "HSE06 electron–phonon couplings with the band edges in our DFT code (145 atoms): 114 s on one H100.", "DD-r²SCAN in our DFT code: both charges' relaxations, the points of both curves, and the searches for lower electronic states (145 atoms): 434 s on one H100.", "DD-r²SCAN relaxation of the perfect supercell, and band edges in the primitive cell, in our DFT code (144 atoms): 17 s on one H200.", "HISS in our DFT code: both charges' relaxations, the points of both curves, and the searches for lower electronic states (145 atoms): 385 s on one H100.", "HISS relaxation of the perfect supercell, and band edges in the primitive cell, in our DFT code (144 atoms): 49 s on one H200.", "r²SCAN in our DFT code: both charges' relaxations, the points of both curves, and the searches for lower electronic states (145 atoms): 1,590 s on 32 vCPUs (Intel Xeon 6975P-C).", "r²SCAN relaxation of the perfect supercell, and band edges in the primitive cell, in our DFT code (144 atoms): 20 s on 32 vCPUs (AMD EPYC)."]}